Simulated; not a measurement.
{"material": "amorphous P₂Si₂O₉ on 4H-SiC", "family": "amorphous insulators on GaN and silicon carbide", "design": {"channel": "4H-SiC", "host": "P", "guest": "Si", "share": 0.5, "nitrogen": 0}, "what": "one periodic stack of amorphous P₂Si₂O₉ and 4H-SiC(0001), with two interfaces", "formula": "C120H24O84P16Si136", "method": "Quenched from the melt with the learned potential PET-MAD, and partly relaxed in r²SCAN with the channel's inner planes held. The barriers use this stack's line-up, HSE06 edges for the channel, and dielectric-dependent PBE0 edges for the vibrating glass. The channel is two mirrored halves, whose backs are capped with hydrogen and face each other across a gap.", "check_against_measurements": {"summary": "Barriers for holes were compared with 18 photoemission values from three groups, mostly of simple oxides on GaN. A change of insulator within one group's values was 0.63 eV off, against 1.03 eV for predicting no change, but among the metal oxides alone it was hardly better than predicting no change. Barriers for electrons failed the same check (1.6 eV off, no better than no change), and oxynitrides, the interface's own dipole and the other properties are unchecked.", "properties": {"barrier for holes": {"bar": "missed, with an error in a change of 0.63 eV, where 0.5 was allowed and predicting no change gives 1.03", "least_change_taken_as_resolved": "0.65 eV"}}, "failed": {"barrier for electrons": "an error in a change of 1.63 eV, against a bar of 0.50 and 1.60 for predicting no change"}}, "known_limit": "Against 12 measured cases on GaN and SiC, ten of this method's conduction edges were within about 0.8 eV, as often high as low. MgO's was about 3 eV too low, and that of an oxide of Al and Ti 1.5 eV too high. So a change in the barrier for electrons between insulators was no better than predicting none.", "caveats": ["By our own rule, a cell is partly crystallised if its cations' strongest Bragg peak is over half a perfect crystal's. Glassy ones have 0.15 to 0.4 of it, and some lie between.", "The hybrid's gaps of these glasses can miss those of real films by about 2 eV either way. Silica's is 9.9 eV against a measured 8.9 (Afanas'ev and Stesmans, 2000), and MgO's barriers on GaN are 2.3 eV for holes and 0.1 for electrons, against a measured 1.2 and 2.8 (Supardan and colleagues, 2019)."], "against_photoemission": "This very pair wasn't compared. In the check's SiO₂ on 4H-SiC, the insulator's conduction edge over the channel's valence edge is 0.13 eV above one group's measured value, and the barrier for holes is 0.88 eV above one group's measured value. This design may miss by another amount.", "quench_ps": 13.8, "partly_crystallised": false, "strongest_bragg_peak_of_the_cations": 0.254, "barriers_ev": {"electrons": 4.609, "holes": 1.46}, "r2scan_gap_at_one_k_point_ev": 0.883, "largest_force_left_ev_angstrom": 0.115, "structure_from_learned_potential": {"lattice_angstrom": [[9.228, 5.328, 0.0], [-9.228, 5.328, 0.0], [0.0, 0.0, 44.61]], "sites_fractional": [["Si", 0.0021, 0.5039, 0.6141], ["Si", 0.1621, 0.8325, 0.6156], ["Si", 0.0014, 0.0107, 0.6148], ["Si", 0.1708, 0.3419, 0.6135], ["Si", 0.3339, 0.672, 0.6108], ["Si", 0.3357, 0.1751, 0.6158], ["Si", 0.4975, 0.5079, 0.6105], ["Si", 0.667, 0.8431, 0.6151], ["Si", 0.5066, 0.0048, 0.6162], ["Si", 0.6596, 0.3382, 0.6154], ["Si", 0.828, 0.67, 0.6132], ["Si", 0.8297, 0.1716, 0.6141], ["C", 0.1659, 0.6708, 0.5995], ["C", 0.333, 0.0027, 0.6035], ["C", 0.1695, 0.1737, 0.6008], ["C", 0.3311, 0.5046, 0.5975], ["C", 0.5005, 0.8379, 0.5996], ["C", 0.4977, 0.3394, 0.5994], ["C", 0.6657, 0.6744, 0.5997], ["C", 0.8338, 0.0058, 0.6], ["C", 0.6648, 0.1742, 0.6002], ["C", 0.8324, 0.5032, 0.6015], ["C", 0.9982, 0.8385, 0.6016], ["C", 0.001, 0.3368, 0.6011], ["Si", 0.1665, 0.6676, 0.5574], ["Si", 0.3335, 0.0004, 0.5592], ["Si", 0.1674, 0.1681, 0.5581], ["Si", 0.3326, 0.5001, 0.5563], ["Si", 0.5006, 0.8346, 0.5576], ["Si", 0.4994, 0.3336, 0.5575], ["Si", 0.6667, 0.6686, 0.5574], ["Si", 0.8333, 0.0008, 0.558], ["Si", 0.6659, 0.1679, 0.5582], ["Si", 0.8328, 0.4999, 0.5582], ["Si", 0.9997, 0.8344, 0.5583], ["Si", 0.0001, 0.3336, 0.558], ["C", 0.1667, 0.5, 0.5439], ["C", 0.3333, 0.8333, 0.5439], ["C", 0.1667, 1.0, 0.5439], ["C", 0.3333, 0.3333, 0.5439], ["C", 0.5, 0.6667, 0.5439], ["C", 0.5, 0.1667, 0.5439], ["C", 0.6667, 0.5, 0.5439], ["C", 0.8333, 0.8333, 0.5439], ["C", 0.6667, 1.0, 0.5439], ["C", 0.8333, 0.3333, 0.5439], ["C", 0.0, 0.6667, 0.5439], ["C", 0.0, 0.1667, 0.5439], ["Si", 0.1667, 0.5, 0.5014], ["Si", 0.3333, 0.8333, 0.5014], ["Si", 0.1667, 1.0, 0.5014], ["Si", 0.3333, 0.3333, 0.5014], ["Si", 0.5, 0.6667, 0.5014], ["Si", 0.5, 0.1667, 0.5014], ["Si", 0.6667, 0.5, 0.5014], ["Si", 0.8333, 0.8333, 0.5014], ["Si", 0.6667, 1.0, 0.5014], ["Si", 0.8333, 0.3333, 0.5014], ["Si", 0.0, 0.6667, 0.5014], ["Si", 0.0, 0.1667, 0.5014], ["C", 0.1667, 0.6667, 0.4873], ["C", 0.3333, 0.0, 0.4873], ["C", 0.1667, 0.1667, 0.4873], ["C", 0.3333, 0.5, 0.4873], ["C", 0.5, 0.8333, 0.4873], ["C", 0.5, 0.3333, 0.4873], ["C", 0.6667, 0.6667, 0.4873], ["C", 0.8333, 0.0, 0.4873], ["C", 0.6667, 0.1667, 0.4873], ["C", 0.8333, 0.5, 0.4873], ["C", 0.0, 0.8333, 0.4873], ["C", 0.0, 0.3333, 0.4873], ["Si", 0.1667, 0.6667, 0.445], ["Si", 0.3333, 0.0, 0.445], ["Si", 0.1667, 0.1667, 0.445], ["Si", 0.3333, 0.5, 0.445], ["Si", 0.5, 0.8333, 0.445], ["Si", 0.5, 0.3333, 0.445], ["Si", 0.6667, 0.6667, 0.445], ["Si", 0.8333, 0.0, 0.445], ["Si", 0.6667, 0.1667, 0.445], ["Si", 0.8333, 0.5, 0.445], ["Si", 0.0, 0.8333, 0.445], ["Si", 0.0, 0.3333, 0.445], ["C", 1.0, 0.5, 0.431], ["C", 0.1667, 0.8333, 0.431], ["C", 0.0, 0.0, 0.431], ["C", 0.1667, 0.3333, 0.431], ["C", 0.3333, 0.6667, 0.431], ["C", 0.3333, 0.1667, 0.431], ["C", 0.5, 0.5, 0.431], ["C", 0.6667, 0.8333, 0.431], ["C", 0.5, 1.0, 0.431], ["C", 0.6667, 0.3333, 0.431], ["C", 0.8333, 0.6667, 0.431], ["C", 0.8333, 0.1667, 0.431], ["Si", 1.0, 0.5, 0.3885], ["Si", 0.1667, 0.8333, 0.3885], ["Si", 0.0, 0.0, 0.3885], ["Si", 0.1667, 0.3333, 0.3885], ["Si", 0.3333, 0.6667, 0.3885], ["Si", 0.3333, 0.1667, 0.3885], ["Si", 0.5, 0.5, 0.3885], ["Si", 0.6667, 0.8333, 0.3885], ["Si", 0.5, 1.0, 0.3885], ["Si", 0.6667, 0.3333, 0.3885], ["Si", 0.8333, 0.6667, 0.3885], ["Si", 0.8333, 0.1667, 0.3885], ["C", 0.1667, 0.6667, 0.3744], ["C", 0.3333, 0.0, 0.3744], ["C", 0.1667, 0.1667, 0.3744], ["C", 0.3333, 0.5, 0.3744], ["C", 0.5, 0.8333, 0.3744], ["C", 0.5, 0.3333, 0.3744], ["C", 0.6667, 0.6667, 0.3744], ["C", 0.8333, 0.0, 0.3744], ["C", 0.6667, 0.1667, 0.3744], ["C", 0.8333, 0.5, 0.3744], ["C", 0.0, 0.8333, 0.3744], ["C", 0.0, 0.3333, 0.3744], ["H", 0.1667, 0.6667, 0.3504], ["H", 0.3333, 0.0, 0.3504], ["H", 0.1667, 0.1667, 0.3504], ["H", 0.3333, 0.5, 0.3504], ["H", 0.5, 0.8333, 0.3504], ["H", 0.5, 0.3333, 0.3504], ["H", 0.6667, 0.6667, 0.3504], ["H", 0.8333, 0.0, 0.3504], ["H", 0.6667, 0.1667, 0.3504], ["H", 0.8333, 0.5, 0.3504], ["H", 0.0, 0.8333, 0.3504], ["H", 0.0, 0.3333, 0.3504], ["Si", 0.9955, 0.4966, 0.0005], ["Si", 0.1669, 0.8299, 1.0], ["Si", 0.003, 0.002, 0.0015], ["Si", 0.1697, 0.3347, 0.001], ["Si", 0.3311, 0.6704, 0.999], ["Si", 0.3329, 0.1705, 0.0009], ["Si", 0.4952, 0.4962, 0.0018], ["Si", 0.6706, 0.83, 0.9995], ["Si", 0.5033, 0.0059, 0.9996], ["Si", 0.6671, 0.3346, 0.0013], ["Si", 0.8303, 0.666, 0.0004], ["Si", 0.8334, 0.1687, 0.0], ["C", 0.164, 0.6638, 0.014], ["C", 0.333, 0.0008, 0.0129], ["C", 0.1674, 0.1681, 0.0154], ["C", 0.3327, 0.5048, 0.0143], ["C", 0.5025, 0.8357, 0.0119], ["C", 0.5005, 0.3327, 0.015], ["C", 0.6637, 0.6634, 0.0146], ["C", 0.8333, 0.0007, 0.0133], ["C", 0.6675, 0.1677, 0.0148], ["C", 0.833, 0.5018, 0.0147], ["C", 0.0006, 0.8325, 0.0135], ["C", 0.0014, 0.3329, 0.014], ["Si", 0.166, 0.6657, 0.0565], ["Si", 0.3333, 0.0003, 0.0562], ["Si", 0.1667, 0.1669, 0.0572], ["Si", 0.333, 0.5014, 0.0567], ["Si", 0.5007, 0.8338, 0.0558], ["Si", 0.5003, 0.3332, 0.0571], ["Si", 0.666, 0.6659, 0.0568], ["Si", 0.833, 0.0004, 0.0563], ["Si", 0.6666, 0.1665, 0.0568], ["Si", 0.8333, 0.5006, 0.0568], ["Si", 0.0003, 0.8329, 0.0564], ["Si", 0.0004, 0.3332, 0.0565], ["C", 0.1667, 0.5, 0.0704], ["C", 0.3333, 0.8333, 0.0704], ["C", 0.1667, 1.0, 0.0704], ["C", 0.3333, 0.3333, 0.0704], ["C", 0.5, 0.6667, 0.0704], ["C", 0.5, 0.1667, 0.0704], ["C", 0.6667, 0.5, 0.0704], ["C", 0.8333, 0.8333, 0.0704], ["C", 0.6667, 1.0, 0.0704], ["C", 0.8333, 0.3333, 0.0704], ["C", 0.0, 0.6667, 0.0704], ["C", 0.0, 0.1667, 0.0704], ["Si", 0.1667, 0.5, 0.1129], ["Si", 0.3333, 0.8333, 0.1129], ["Si", 0.1667, 1.0, 0.1129], ["Si", 0.3333, 0.3333, 0.1129], ["Si", 0.5, 0.6667, 0.1129], ["Si", 0.5, 0.1667, 0.1129], ["Si", 0.6667, 0.5, 0.1129], ["Si", 0.8333, 0.8333, 0.1129], ["Si", 0.6667, 1.0, 0.1129], ["Si", 0.8333, 0.3333, 0.1129], ["Si", 0.0, 0.6667, 0.1129], ["Si", 0.0, 0.1667, 0.1129], ["C", 0.1667, 0.6667, 0.127], ["C", 0.3333, 0.0, 0.127], ["C", 0.1667, 0.1667, 0.127], ["C", 0.3333, 0.5, 0.127], ["C", 0.5, 0.8333, 0.127], ["C", 0.5, 0.3333, 0.127], ["C", 0.6667, 0.6667, 0.127], ["C", 0.8333, 0.0, 0.127], ["C", 0.6667, 0.1667, 0.127], ["C", 0.8333, 0.5, 0.127], ["C", 0.0, 0.8333, 0.127], ["C", 0.0, 0.3333, 0.127], ["Si", 0.1667, 0.6667, 0.1693], ["Si", 0.3333, 0.0, 0.1693], ["Si", 0.1667, 0.1667, 0.1693], ["Si", 0.3333, 0.5, 0.1693], ["Si", 0.5, 0.8333, 0.1693], ["Si", 0.5, 0.3333, 0.1693], ["Si", 0.6667, 0.6667, 0.1693], ["Si", 0.8333, 0.0, 0.1693], ["Si", 0.6667, 0.1667, 0.1693], ["Si", 0.8333, 0.5, 0.1693], ["Si", 0.0, 0.8333, 0.1693], ["Si", 0.0, 0.3333, 0.1693], ["C", 1.0, 0.5, 0.1833], ["C", 0.1667, 0.8333, 0.1833], ["C", 0.0, 0.0, 0.1833], ["C", 0.1667, 0.3333, 0.1833], ["C", 0.3333, 0.6667, 0.1833], ["C", 0.3333, 0.1667, 0.1833], ["C", 0.5, 0.5, 0.1833], ["C", 0.6667, 0.8333, 0.1833], ["C", 0.5, 1.0, 0.1833], ["C", 0.6667, 0.3333, 0.1833], ["C", 0.8333, 0.6667, 0.1833], ["C", 0.8333, 0.1667, 0.1833], ["Si", 1.0, 0.5, 0.2258], ["Si", 0.1667, 0.8333, 0.2258], ["Si", 0.0, 0.0, 0.2258], ["Si", 0.1667, 0.3333, 0.2258], ["Si", 0.3333, 0.6667, 0.2258], ["Si", 0.3333, 0.1667, 0.2258], ["Si", 0.5, 0.5, 0.2258], ["Si", 0.6667, 0.8333, 0.2258], ["Si", 0.5, 1.0, 0.2258], ["Si", 0.6667, 0.3333, 0.2258], ["Si", 0.8333, 0.6667, 0.2258], ["Si", 0.8333, 0.1667, 0.2258], ["C", 0.1667, 0.6667, 0.2399], ["C", 0.3333, 0.0, 0.2399], ["C", 0.1667, 0.1667, 0.2399], ["C", 0.3333, 0.5, 0.2399], ["C", 0.5, 0.8333, 0.2399], ["C", 0.5, 0.3333, 0.2399], ["C", 0.6667, 0.6667, 0.2399], ["C", 0.8333, 0.0, 0.2399], ["C", 0.6667, 0.1667, 0.2399], ["C", 0.8333, 0.5, 0.2399], ["C", 0.0, 0.8333, 0.2399], ["C", 0.0, 0.3333, 0.2399], ["H", 0.1667, 0.6667, 0.2639], ["H", 0.3333, 0.0, 0.2639], ["H", 0.1667, 0.1667, 0.2639], ["H", 0.3333, 0.5, 0.2639], ["H", 0.5, 0.8333, 0.2639], ["H", 0.5, 0.3333, 0.2639], ["H", 0.6667, 0.6667, 0.2639], ["H", 0.8333, 0.0, 0.2639], ["H", 0.6667, 0.1667, 0.2639], ["H", 0.8333, 0.5, 0.2639], ["H", 0.0, 0.8333, 0.2639], ["H", 0.0, 0.3333, 0.2639], ["O", 0.8171, 0.1642, 0.6499], ["O", 0.6961, 0.6218, 0.7028], ["O", 0.4338, 0.2682, 0.779], ["O", 0.7157, 0.7676, 0.7916], ["O", 0.8179, 0.6704, 0.9637], ["O", 0.9473, 0.37, 0.8374], ["Si", 0.4908, 0.2869, 0.6748], ["P", 0.5176, 0.9922, 0.9291], ["O", 0.1411, 0.8571, 0.7271], ["Si", 0.9656, 0.0061, 0.6852], ["O", 0.9212, 0.8367, 0.6894], ["O", 0.0095, 0.0079, 0.9655], ["P", 0.0238, 0.9867, 0.9311], ["O", 0.2568, 0.4826, 0.8451], ["O", 0.3213, 0.6894, 0.962], ["O", 0.099, 0.6665, 0.8262], ["O", 0.071, 0.0732, 0.8697], ["P", 0.7401, 0.7292, 0.9412], ["O", 0.2145, 0.0815, 0.7607], ["Si", 0.6531, 0.4866, 0.856], ["O", 0.3502, 0.1982, 0.6522], ["O", 0.7462, 0.6501, 0.8601], ["O", 0.639, 0.9327, 0.8202], ["P", 0.3336, 0.3361, 0.9491], ["O", 0.8238, 0.0549, 0.8759], ["Si", 0.0972, 0.0628, 0.8331], ["O", 0.3564, 0.8749, 0.922], ["O", 0.6335, 0.0511, 0.7021], ["O", 0.6716, 0.8643, 0.6514], ["O", 0.1315, 0.6334, 0.9199], ["P", 0.0186, 0.4879, 0.7595], ["O", 0.1498, 0.9789, 0.9221], ["O", 0.3685, 0.5484, 0.695], ["O", 0.4921, 0.1708, 0.6981], ["O", 0.9308, 0.8754, 0.756], ["O", 0.9532, 0.9776, 0.8084], ["O", 0.7309, 0.2078, 0.8009], ["O", 0.7674, 0.3286, 0.6995], ["O", 0.9656, 0.1467, 0.7583], ["O", 0.0833, 0.8936, 0.8416], ["Si", 0.6121, 0.1086, 0.7758], ["P", 0.6427, 0.1971, 0.7111], ["O", 0.4664, 0.4684, 0.9656], ["O", 0.6838, 0.3346, 0.9648], ["O", 0.5087, 0.6702, 0.8312], ["O", 0.5055, 0.029, 0.9629], ["O", 0.0886, 0.068, 0.7108], ["P", 0.3983, 0.5034, 0.8315], ["O", 0.5046, 0.5034, 0.7476], ["O", 0.1847, 0.6724, 0.6982], ["O", 0.6284, 0.6221, 0.9223], ["O", 0.8314, 0.0239, 0.6916], ["O", 0.0213, 0.5135, 0.6505], ["P", 0.0911, 0.794, 0.8177], ["Si", 0.094, 0.9722, 0.7389], ["O", 0.2072, 0.3797, 0.6514], ["O", 0.4792, 0.527, 0.6474], ["Si", 0.5237, 0.8274, 0.7471], ["Si", 0.776, 0.3025, 0.831], ["O", 0.6913, 0.8147, 0.9635], ["P", 0.885, 0.8422, 0.7894], ["O", 0.8303, 0.1923, 0.9636], ["O", 0.0863, 0.2193, 0.826], ["O", 0.0041, 0.1147, 0.9192], ["O", 0.6949, 0.206, 0.8634], ["O", 0.8792, 0.4764, 0.7642], ["O", 0.6299, 0.3472, 0.6511], ["P", 0.2339, 0.7407, 0.9403], ["O", 0.3884, 0.8441, 0.7355], ["O", 0.6401, 0.984, 0.7607], ["O", 0.1342, 0.797, 0.6519], ["O", 0.0591, 0.2981, 0.8805], ["O", 0.5644, 0.7375, 0.7239], ["O", 0.7091, 0.4089, 0.8317], ["O", 0.0217, 0.0382, 0.6507], ["O", 0.6282, 0.9565, 0.9224], ["O", 0.54, 0.0034, 0.6513], ["O", 0.3318, 0.651, 0.6484], ["P", 0.5884, 0.7927, 0.8064], ["O", 0.9672, 0.4726, 0.9641], ["O", 0.0382, 0.3932, 0.7328], ["O", 0.4772, 0.4009, 0.6955], ["O", 0.072, 0.4059, 0.7826], ["O", 0.1504, 0.6423, 0.7565], ["Si", 0.2186, 0.7621, 0.7296], ["O", 0.4728, 0.4343, 0.8482], ["Si", 0.824, 0.3325, 0.9502], ["Si", 0.082, 0.3442, 0.8446], ["O", 0.3333, 0.1995, 0.9645], ["O", 0.1962, 0.3353, 0.9644], ["O", 0.9267, 0.7318, 0.8004], ["O", 0.7982, 0.3197, 0.914], ["O", 0.9223, 0.6134, 0.6909], ["Si", 0.6979, 0.0203, 0.67], ["O", 0.4783, 0.7367, 0.78], ["O", 0.6211, 0.3726, 0.8869], ["O", 0.1747, 0.8122, 0.9635], ["O", 0.3686, 0.4571, 0.799], ["O", 0.1958, 0.8928, 0.7931], ["Si", 0.3873, 0.3798, 0.7688], ["O", 0.3348, 0.3373, 0.9169], ["O", 0.5344, 0.1306, 0.9106], ["O", 0.6257, 0.2014, 0.7454], ["O", 0.7937, 0.6562, 0.6497], ["O", 0.2324, 0.3397, 0.7518], ["P", 0.3435, 0.5227, 0.6619], ["Si", 0.0718, 0.6505, 0.6726], ["P", 0.0731, 0.299, 0.7565], ["O", 0.2614, 0.1307, 0.8198], ["P", 0.663, 0.2581, 0.8925], ["O", 0.4532, 0.0525, 0.7893], ["Si", 0.3181, 0.0875, 0.7893], ["P", 0.8268, 0.6781, 0.6834], ["O", 0.8725, 0.8485, 0.9232], ["Si", 0.523, 0.5623, 0.7138], ["P", 0.9757, 0.1286, 0.8843]]}, "structure_after_r2scan": {"lattice_angstrom": [[9.228, 5.328, 0.0], [-9.228, 5.328, 0.0], [0.0, 0.0, 44.61]], "sites_fractional": [["Si", 0.0002, 0.4996, 0.6136], ["Si", 0.1629, 0.8278, 0.6155], ["Si", 0.0001, 0.0015, 0.6154], ["Si", 0.1702, 0.3376, 0.6135], ["Si", 0.3341, 0.6675, 0.6112], ["Si", 0.3343, 0.1671, 0.6154], ["Si", 0.498, 0.5037, 0.6108], ["Si", 0.6679, 0.8399, 0.6151], ["Si", 0.5072, 0.0011, 0.6158], ["Si", 0.6583, 0.3327, 0.6156], ["Si", 0.8288, 0.6655, 0.6131], ["Si", 0.8305, 0.1687, 0.6135], ["C", 0.1663, 0.6666, 0.5995], ["C", 0.3328, 0.9975, 0.6028], ["C", 0.1673, 0.168, 0.6015], ["C", 0.3316, 0.5007, 0.5976], ["C", 0.5003, 0.8336, 0.5996], ["C", 0.4966, 0.3349, 0.5995], ["C", 0.6663, 0.6708, 0.6], ["C", 0.8352, 0.0025, 0.6001], ["C", 0.6651, 0.171, 0.5997], ["C", 0.8306, 0.4985, 0.6012], ["C", 0.9987, 0.8332, 0.6012], ["C", 0.0012, 0.334, 0.6007], ["Si", 0.1668, 0.6671, 0.5575], ["Si", 0.3334, 0.9992, 0.5591], ["Si", 0.1668, 0.167, 0.5584], ["Si", 0.3327, 0.4997, 0.5565], ["Si", 0.5005, 0.8338, 0.5578], ["Si", 0.4993, 0.333, 0.5577], ["Si", 0.6668, 0.6682, 0.5576], ["Si", 0.8336, 0.0001, 0.5581], ["Si", 0.6659, 0.1676, 0.5581], ["Si", 0.8324, 0.4989, 0.5583], ["Si", 0.9998, 0.8334, 0.5584], ["Si", 0.0003, 0.3332, 0.558], ["C", 0.1667, 0.5, 0.5439], ["C", 0.3333, 0.8333, 0.5439], ["C", 0.1667, 1.0, 0.5439], ["C", 0.3333, 0.3333, 0.5439], ["C", 0.5, 0.6667, 0.5439], ["C", 0.5, 0.1667, 0.5439], ["C", 0.6667, 0.5, 0.5439], ["C", 0.8333, 0.8333, 0.5439], ["C", 0.6667, 1.0, 0.5439], ["C", 0.8333, 0.3333, 0.5439], ["C", 0.0, 0.6667, 0.5439], ["C", 0.0, 0.1667, 0.5439], ["Si", 0.1667, 0.5, 0.5014], ["Si", 0.3333, 0.8333, 0.5014], ["Si", 0.1667, 1.0, 0.5014], ["Si", 0.3333, 0.3333, 0.5014], ["Si", 0.5, 0.6667, 0.5014], ["Si", 0.5, 0.1667, 0.5014], ["Si", 0.6667, 0.5, 0.5014], ["Si", 0.8333, 0.8333, 0.5014], ["Si", 0.6667, 1.0, 0.5014], ["Si", 0.8333, 0.3333, 0.5014], ["Si", 0.0, 0.6667, 0.5014], ["Si", 0.0, 0.1667, 0.5014], ["C", 0.1667, 0.6667, 0.4873], ["C", 0.3333, 0.0, 0.4873], ["C", 0.1667, 0.1667, 0.4873], ["C", 0.3333, 0.5, 0.4873], ["C", 0.5, 0.8333, 0.4873], ["C", 0.5, 0.3333, 0.4873], ["C", 0.6667, 0.6667, 0.4873], ["C", 0.8333, 0.0, 0.4873], ["C", 0.6667, 0.1667, 0.4873], ["C", 0.8333, 0.5, 0.4873], ["C", 0.0, 0.8333, 0.4873], ["C", 0.0, 0.3333, 0.4873], ["Si", 0.1667, 0.6667, 0.445], ["Si", 0.3333, 0.0, 0.445], ["Si", 0.1667, 0.1667, 0.445], ["Si", 0.3333, 0.5, 0.445], ["Si", 0.5, 0.8333, 0.445], ["Si", 0.5, 0.3333, 0.445], ["Si", 0.6667, 0.6667, 0.445], ["Si", 0.8333, 0.0, 0.445], ["Si", 0.6667, 0.1667, 0.445], ["Si", 0.8333, 0.5, 0.445], ["Si", 0.0, 0.8333, 0.445], ["Si", 0.0, 0.3333, 0.445], ["C", 1.0, 0.5, 0.431], ["C", 0.1667, 0.8333, 0.431], ["C", 0.0, 0.0, 0.431], ["C", 0.1667, 0.3333, 0.431], ["C", 0.3333, 0.6667, 0.431], ["C", 0.3333, 0.1667, 0.431], ["C", 0.5, 0.5, 0.431], ["C", 0.6667, 0.8333, 0.431], ["C", 0.5, 1.0, 0.431], ["C", 0.6667, 0.3333, 0.431], ["C", 0.8333, 0.6667, 0.431], ["C", 0.8333, 0.1667, 0.431], ["Si", 1.0, 0.5, 0.3885], ["Si", 0.1667, 0.8333, 0.3885], ["Si", 0.0, 0.0, 0.3885], ["Si", 0.1667, 0.3333, 0.3885], ["Si", 0.3333, 0.6667, 0.3885], ["Si", 0.3333, 0.1667, 0.3885], ["Si", 0.5, 0.5, 0.3885], ["Si", 0.6667, 0.8333, 0.3885], ["Si", 0.5, 1.0, 0.3885], ["Si", 0.6667, 0.3333, 0.3885], ["Si", 0.8333, 0.6667, 0.3885], ["Si", 0.8333, 0.1667, 0.3885], ["C", 0.1667, 0.6667, 0.3744], ["C", 0.3333, 0.0, 0.3744], ["C", 0.1667, 0.1667, 0.3744], ["C", 0.3333, 0.5, 0.3744], ["C", 0.5, 0.8333, 0.3744], ["C", 0.5, 0.3333, 0.3744], ["C", 0.6667, 0.6667, 0.3744], ["C", 0.8333, 0.0, 0.3744], ["C", 0.6667, 0.1667, 0.3744], ["C", 0.8333, 0.5, 0.3744], ["C", 0.0, 0.8333, 0.3744], ["C", 0.0, 0.3333, 0.3744], ["H", 0.1667, 0.6667, 0.3504], ["H", 0.3333, 0.0, 0.3504], ["H", 0.1667, 0.1667, 0.3504], ["H", 0.3333, 0.5, 0.3504], ["H", 0.5, 0.8333, 0.3504], ["H", 0.5, 0.3333, 0.3504], ["H", 0.6667, 0.6667, 0.3504], ["H", 0.8333, 0.0, 0.3504], ["H", 0.6667, 0.1667, 0.3504], ["H", 0.8333, 0.5, 0.3504], ["H", 0.0, 0.8333, 0.3504], ["H", 0.0, 0.3333, 0.3504], ["Si", 0.9952, 0.4936, 0.0004], ["Si", 0.1664, 0.8266, 0.9998], ["Si", 0.0026, 0.9989, 0.0014], ["Si", 0.1687, 0.3316, 0.0009], ["Si", 0.3303, 0.6666, 0.9992], ["Si", 0.3329, 0.1682, 0.0006], ["Si", 0.4947, 0.4942, 0.0015], ["Si", 0.6706, 0.8272, 0.9992], ["Si", 0.5026, 0.0025, 0.9994], ["Si", 0.667, 0.3317, 0.0009], ["Si", 0.8293, 0.6623, 0.0005], ["Si", 0.8329, 0.1655, 0.0003], ["C", 0.1636, 0.6612, 0.0143], ["C", 0.3325, 0.9984, 0.0127], ["C", 0.1668, 0.1652, 0.0153], ["C", 0.332, 0.5019, 0.0144], ["C", 0.5024, 0.8329, 0.0117], ["C", 0.5008, 0.331, 0.0148], ["C", 0.6631, 0.6611, 0.0147], ["C", 0.8331, 0.9979, 0.0133], ["C", 0.6663, 0.1648, 0.0148], ["C", 0.8325, 0.4991, 0.0147], ["C", 0.0, 0.8296, 0.0135], ["C", 0.0012, 0.3304, 0.0142], ["Si", 0.1657, 0.665, 0.0564], ["Si", 0.3331, 0.0, 0.056], ["Si", 0.1666, 0.1665, 0.0569], ["Si", 0.3328, 0.5009, 0.0565], ["Si", 0.5008, 0.8333, 0.0556], ["Si", 0.5006, 0.3329, 0.0568], ["Si", 0.6656, 0.6653, 0.0567], ["Si", 0.8329, 0.9999, 0.0561], ["Si", 0.6663, 0.1661, 0.0566], ["Si", 0.8331, 0.5002, 0.0566], ["Si", 0.0003, 0.8323, 0.0563], ["Si", 0.0006, 0.3328, 0.0565], ["C", 0.1667, 0.5, 0.0704], ["C", 0.3333, 0.8333, 0.0704], ["C", 0.1667, 1.0, 0.0704], ["C", 0.3333, 0.3333, 0.0704], ["C", 0.5, 0.6667, 0.0704], ["C", 0.5, 0.1667, 0.0704], ["C", 0.6667, 0.5, 0.0704], ["C", 0.8333, 0.8333, 0.0704], ["C", 0.6667, 1.0, 0.0704], ["C", 0.8333, 0.3333, 0.0704], ["C", 0.0, 0.6667, 0.0704], ["C", 0.0, 0.1667, 0.0704], ["Si", 0.1667, 0.5, 0.1129], ["Si", 0.3333, 0.8333, 0.1129], ["Si", 0.1667, 1.0, 0.1129], ["Si", 0.3333, 0.3333, 0.1129], ["Si", 0.5, 0.6667, 0.1129], ["Si", 0.5, 0.1667, 0.1129], ["Si", 0.6667, 0.5, 0.1129], ["Si", 0.8333, 0.8333, 0.1129], ["Si", 0.6667, 1.0, 0.1129], ["Si", 0.8333, 0.3333, 0.1129], ["Si", 0.0, 0.6667, 0.1129], ["Si", 0.0, 0.1667, 0.1129], ["C", 0.1667, 0.6667, 0.127], ["C", 0.3333, 0.0, 0.127], ["C", 0.1667, 0.1667, 0.127], ["C", 0.3333, 0.5, 0.127], ["C", 0.5, 0.8333, 0.127], ["C", 0.5, 0.3333, 0.127], ["C", 0.6667, 0.6667, 0.127], ["C", 0.8333, 0.0, 0.127], ["C", 0.6667, 0.1667, 0.127], ["C", 0.8333, 0.5, 0.127], ["C", 0.0, 0.8333, 0.127], ["C", 0.0, 0.3333, 0.127], ["Si", 0.1667, 0.6667, 0.1693], ["Si", 0.3333, 0.0, 0.1693], ["Si", 0.1667, 0.1667, 0.1693], ["Si", 0.3333, 0.5, 0.1693], ["Si", 0.5, 0.8333, 0.1693], ["Si", 0.5, 0.3333, 0.1693], ["Si", 0.6667, 0.6667, 0.1693], ["Si", 0.8333, 0.0, 0.1693], ["Si", 0.6667, 0.1667, 0.1693], ["Si", 0.8333, 0.5, 0.1693], ["Si", 0.0, 0.8333, 0.1693], ["Si", 0.0, 0.3333, 0.1693], ["C", 1.0, 0.5, 0.1833], ["C", 0.1667, 0.8333, 0.1833], ["C", 0.0, 0.0, 0.1833], ["C", 0.1667, 0.3333, 0.1833], ["C", 0.3333, 0.6667, 0.1833], ["C", 0.3333, 0.1667, 0.1833], ["C", 0.5, 0.5, 0.1833], ["C", 0.6667, 0.8333, 0.1833], ["C", 0.5, 1.0, 0.1833], ["C", 0.6667, 0.3333, 0.1833], ["C", 0.8333, 0.6667, 0.1833], ["C", 0.8333, 0.1667, 0.1833], ["Si", 1.0, 0.5, 0.2258], ["Si", 0.1667, 0.8333, 0.2258], ["Si", 0.0, 0.0, 0.2258], ["Si", 0.1667, 0.3333, 0.2258], ["Si", 0.3333, 0.6667, 0.2258], ["Si", 0.3333, 0.1667, 0.2258], ["Si", 0.5, 0.5, 0.2258], ["Si", 0.6667, 0.8333, 0.2258], ["Si", 0.5, 1.0, 0.2258], ["Si", 0.6667, 0.3333, 0.2258], ["Si", 0.8333, 0.6667, 0.2258], ["Si", 0.8333, 0.1667, 0.2258], ["C", 0.1667, 0.6667, 0.2399], ["C", 0.3333, 0.0, 0.2399], ["C", 0.1667, 0.1667, 0.2399], ["C", 0.3333, 0.5, 0.2399], ["C", 0.5, 0.8333, 0.2399], ["C", 0.5, 0.3333, 0.2399], ["C", 0.6667, 0.6667, 0.2399], ["C", 0.8333, 0.0, 0.2399], ["C", 0.6667, 0.1667, 0.2399], ["C", 0.8333, 0.5, 0.2399], ["C", 0.0, 0.8333, 0.2399], ["C", 0.0, 0.3333, 0.2399], ["H", 0.1667, 0.6667, 0.2639], ["H", 0.3333, 0.0, 0.2639], ["H", 0.1667, 0.1667, 0.2639], ["H", 0.3333, 0.5, 0.2639], ["H", 0.5, 0.8333, 0.2639], ["H", 0.5, 0.3333, 0.2639], ["H", 0.6667, 0.6667, 0.2639], ["H", 0.8333, 0.0, 0.2639], ["H", 0.6667, 0.1667, 0.2639], ["H", 0.8333, 0.5, 0.2639], ["H", 0.0, 0.8333, 0.2639], ["H", 0.0, 0.3333, 0.2639], ["O", 0.8192, 0.1637, 0.6492], ["O", 0.6792, 0.5617, 0.7002], ["O", 0.4321, 0.2319, 0.7795], ["O", 0.7182, 0.7236, 0.7925], ["O", 0.8132, 0.6589, 0.9638], ["O", 0.9487, 0.3393, 0.8351], ["Si", 0.4837, 0.2653, 0.6748], ["P", 0.5174, 0.9809, 0.9293], ["O", 0.1433, 0.8216, 0.7278], ["Si", 0.9586, 0.9833, 0.6863], ["O", 0.8639, 0.8094, 0.6939], ["O", 0.0091, 0.0007, 0.9654], ["P", 0.0263, 0.976, 0.9314], ["O", 0.256, 0.4491, 0.8438], ["O", 0.3181, 0.6803, 0.9621], ["O", 0.1085, 0.6358, 0.8293], ["O", 0.0635, 0.0394, 0.8699], ["P", 0.7402, 0.7213, 0.941], ["O", 0.2127, 0.0427, 0.7614], ["Si", 0.6565, 0.4632, 0.854], ["O", 0.3469, 0.1756, 0.6517], ["O", 0.7457, 0.6268, 0.8565], ["O", 0.652, 0.8994, 0.8194], ["P", 0.3326, 0.3338, 0.949], ["O", 0.819, 0.0256, 0.8759], ["Si", 0.0963, 0.0269, 0.8337], ["O", 0.3562, 0.865, 0.9221], ["O", 0.6306, 0.0315, 0.7015], ["O", 0.677, 0.8629, 0.6515], ["O", 0.1297, 0.6258, 0.9198], ["P", 0.0168, 0.4451, 0.7595], ["O", 0.1539, 0.9696, 0.9233], ["O", 0.3673, 0.5367, 0.6954], ["O", 0.4951, 0.1576, 0.6988], ["O", 0.9313, 0.8311, 0.7573], ["O", 0.9541, 0.9378, 0.809], ["O", 0.7272, 0.1728, 0.8011], ["O", 0.7701, 0.3092, 0.7003], ["O", 0.9668, 0.1031, 0.7592], ["O", 0.0855, 0.8596, 0.8433], ["Si", 0.6113, 0.0763, 0.7755], ["P", 0.6437, 0.1783, 0.7115], ["O", 0.4651, 0.4672, 0.9653], ["O", 0.6853, 0.3304, 0.9643], ["O", 0.5064, 0.6359, 0.8307], ["O", 0.5047, 0.0219, 0.9627], ["O", 0.0837, 0.0232, 0.7109], ["P", 0.3979, 0.4696, 0.8306], ["O", 0.5006, 0.4668, 0.7471], ["O", 0.181, 0.6442, 0.697], ["O", 0.6295, 0.6178, 0.9215], ["O", 0.8487, 0.0384, 0.6906], ["O", 0.0145, 0.5069, 0.6499], ["P", 0.0953, 0.7594, 0.8199], ["Si", 0.0919, 0.9328, 0.7398], ["O", 0.2071, 0.3732, 0.6512], ["O", 0.4803, 0.5217, 0.6477], ["Si", 0.5285, 0.7947, 0.7471], ["Si", 0.7771, 0.2739, 0.8302], ["O", 0.6942, 0.8091, 0.9633], ["P", 0.8875, 0.7997, 0.7909], ["O", 0.8298, 0.1868, 0.9639], ["O", 0.0864, 0.1839, 0.8253], ["O", 0.0055, 0.1005, 0.9185], ["O", 0.7009, 0.1853, 0.8639], ["O", 0.8798, 0.4371, 0.7655], ["O", 0.6255, 0.3359, 0.6515], ["P", 0.2321, 0.7323, 0.9403], ["O", 0.3883, 0.8015, 0.7351], ["O", 0.6411, 0.9545, 0.7596], ["O", 0.1391, 0.7911, 0.652], ["O", 0.0566, 0.2694, 0.8786], ["O", 0.5748, 0.7074, 0.7241], ["O", 0.7108, 0.3804, 0.8305], ["O", 0.0147, 0.0022, 0.6517], ["O", 0.6274, 0.9435, 0.9233], ["O", 0.5448, 0.0019, 0.6505], ["O", 0.3332, 0.6443, 0.6487], ["P", 0.5958, 0.7573, 0.8065], ["O", 0.9679, 0.4676, 0.9641], ["O", 0.0296, 0.3453, 0.7331], ["O", 0.4464, 0.3675, 0.6944], ["O", 0.0738, 0.366, 0.7826], ["O", 0.1489, 0.5983, 0.7551], ["Si", 0.2185, 0.7242, 0.7295], ["O", 0.4727, 0.3997, 0.8469], ["Si", 0.8257, 0.3271, 0.9501], ["Si", 0.082, 0.312, 0.8427], ["O", 0.334, 0.1981, 0.9643], ["O", 0.1947, 0.3316, 0.9643], ["O", 0.932, 0.6918, 0.8022], ["O", 0.8021, 0.3056, 0.914], ["O", 0.931, 0.6182, 0.6916], ["Si", 0.7053, 0.019, 0.6694], ["O", 0.4871, 0.7049, 0.7797], ["O", 0.6286, 0.3574, 0.8859], ["O", 0.1737, 0.8045, 0.9635], ["O", 0.3668, 0.4234, 0.7981], ["O", 0.1972, 0.8561, 0.7947], ["Si", 0.3856, 0.3423, 0.7685], ["O", 0.3328, 0.3341, 0.9168], ["O", 0.5374, 0.1182, 0.9102], ["O", 0.6256, 0.1743, 0.7459], ["O", 0.8022, 0.652, 0.6497], ["O", 0.2306, 0.2992, 0.7511], ["P", 0.3435, 0.515, 0.6623], ["Si", 0.0734, 0.6433, 0.6723], ["P", 0.0713, 0.256, 0.7568], ["O", 0.261, 0.0946, 0.8206], ["P", 0.6688, 0.2426, 0.8921], ["O", 0.4514, 0.0149, 0.7886], ["Si", 0.3172, 0.0509, 0.79], ["P", 0.8161, 0.6581, 0.6839], ["O", 0.8768, 0.8365, 0.9234], ["Si", 0.5153, 0.5294, 0.7136], ["P", 0.9716, 0.1015, 0.8834]]}, "definitions": "The barrier for holes is the channel's valence edge less the insulator's, and that for electrons is the insulator's conduction edge less the channel's. By our own rule, the glass's valence edge passes over one filled level for every 20 anions, which in oxides usually puts it 0.2 to 0.7 eV under the highest, and with nitrogen can put it further. Its conduction edge passes over up to as many empty levels that are spread over fewer than ten atoms.", "run_times": ["r²SCAN and HSE06 on the channel's crystal (8 atoms): 8 s on 16 vCPUs (Intel Xeon).", "melt, quench and vibrations of the glass with PET-MAD, 6 runs (117 atoms): 1,514 to 3,008 s each on 4 vCPUs (AMD EPYC, Intel Xeon).", "r²SCAN relaxation of the glass in the DFT code, 6 runs (117 atoms): 183 to 1,057 s each on 16 vCPUs (AMD EPYC).", "levels of the glass in the DFT code, once with HSE06 and twice with dielectric-dependent PBE0, 6 runs (117 atoms): 254 to 480 s each on 16 vCPUs (AMD EPYC).", "melt and quench of the insulator on the channel with PET-MAD, 10 runs (284 atoms): 768 to 2,045 s each on 16 vCPUs (AMD EPYC, Intel Xeon).", "r²SCAN relaxation of the stack in the DFT code, 10 runs (380 atoms): 212 to 652 s each on 16 vCPUs (AMD EPYC, Intel Xeon)."]}